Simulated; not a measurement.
{"formula": "K2MoO4", "space_group": "C2/m", "property": "relaxed structure and formation energy", "method": {"name": "r²SCAN", "program": "dft", "known_error": "On oxides and halides in our tests, it missed measured formation enthalpies by 0.07 eV per atom and volumes by 1% on average. Its competing phases and elements may have used one too. Put on one zero, their energies agreed within 0.13 meV per atom in nine of ten, but about one magnetic run in fifty ended in another state."}, "notes": ["A learned potential took the relaxation's first steps, and DFT finished it. No distortion of lower symmetry was looked for, except any that an order of spins or orbitals brings, so the crystal may be unstable against one.", "The hull is built from a list of measured and predicted phases of these elements, in the same method. Most of those were relaxed by a learned potential and then loosely by DFT, which in a few left the potential's cell as it was.", "In our tests the cohesive energies of 22 transition metals missed by 0.4 eV per atom on average, and a compound carries its elements' errors in proportion.", "A label such as K1 counts that element's sites, in the structure's order.", "The formation energy is relative to bcc K, bcc Mo and O₂ molecules.", "In a wide-gap oxide of Ti, V, Nb, Ta, Mo or W, the gap in r²SCAN is typically 0 to 15% below the measured edge of absorption, by our tests."], "values": {"formation_energy_eV_per_atom": -2.282, "energy_above_hull_meV_per_atom": 0, "cohesive_energy_eV_per_atom": 4.95, "band_gap_eV": 4.78, "gap_is_direct": false, "least_direct_gap_eV": 4.93, "density_g_per_cm3": 3.12, "volume_Å3_per_atom": 18.08, "magnetic_order": "none", "dimensions_of_bonding": 3, "is_polar": false, "nearest_neighbours_Å": {"Mo–O": 1.77, "K–O": 2.67}, "neighbours": {"K1": "8 O at 2.69 to 3.19 Å", "K2": "8 O at 2.67 to 3.20 Å", "Mo": "4 O at 1.77 Å [MoO₄ tetrahedron]", "O1": "1 Mo at 1.77 Å and 4 K (1 at 2.69, 1 at 2.85 and 2 at 3.20 Å)", "O2": "1 Mo at 1.77 Å and 4 K (1 at 2.67, 1 at 2.75 and 2 at 3.19 Å)", "O3": "1 Mo at 1.77 Å and 4 K at 2.76 to 2.91 Å"}, "shortest_distances_of_other_pairs_Å": {"K–K": 3.43, "K–Mo": 3.48}, "lowest_mixture_of_other_formulas": [{"formula": "K2Mo2O7", "space_group": "P-1", "share_of_atoms": 0.524, "formation_energy_eV_per_atom": -2.25, "structure_is_from": "the Materials Project"}, {"formula": "K4MoO5", "space_group": "P-1", "share_of_atoms": 0.476, "formation_energy_eV_per_atom": -2.034, "structure_is_from": "the Materials Project"}], "energy_above_that_mixture_meV_per_atom": -135}, "measured": ["Measured at an unlisted temperature: a = 12.348 Å, b = 6.081 Å, c = 7.538 Å and β = 115.74° (Journal of the Chemical Society A: Inorganic, Physical, Theoretical, page 849, 1969; COD 1527397). The relaxed volume is 0.7% smaller. In the measured cell, the relaxed fractional coordinates put every atom within 0.04 Å of its measured place.", "The measured static permittivity is 6.37, at room temperature, by microwave dielectric resonance, on a polycrystal (Ji et al., Journal of the European Ceramic Society, 2021).", "The measured quadrupole coupling of its Mo atoms is 1.26 MHz, for ⁹⁵Mo, by magic-angle-spinning NMR, on a powder (Sen et al., The Journal of Physical Chemistry C, 2025).", "The measured isotropic chemical shift of its Mo atoms is −17.5 ppm, relative to aqueous Na₂MoO₄, by magic-angle-spinning NMR (Sen et al., The Journal of Physical Chemistry C, 2025).", "The measured asymmetry of the field gradient of its Mo atoms is 0.65, by magic-angle-spinning NMR, on a powder (Sen et al., The Journal of Physical Chemistry C, 2025).", "Measured: density 3.105 g/cm³ (monoclinic, X-ray powder diffraction).", "Measured: formation enthalpy -1498.7 kJ/mol (298 K).", "Measured: formation enthalpy -1497.9 kJ/mol, or -2.2178 eV/atom.", "Measured: formation enthalpy -1499 kJ/mol, or -2.219 eV/atom (monoclinic).", "Measured: volume 18.21 Å³/atom (diffraction)."], "structure": {"cell": {"a": 12.344, "b": 6.052, "c": 7.513, "beta": 115.57}, "sites": [["K", "4i", 0.01, 0, 0.2352], ["K", "4i", 0.3443, 0, 0.2521], ["Mo", "4i", 0.3246, 0, 0.7751], ["O", "4i", 0.1682, 0, 0.6188], ["O", "4i", 0.4122, 0, 0.6405], ["O", "8j", 0.1422, 0.2616, 0.0746]], "relaxed_in": "r²SCAN", "before_relaxation": {"source": "a measured one from the Crystallography Open Database", "space_group": "C2/m", "cell": {"a": 12.348, "b": 6.081, "c": 7.538, "beta": 115.74}, "sites": [["K", "4i", 0.0094, 0, 0.2352], ["K", "4i", 0.3453, 0, 0.255], ["Mo", "4i", 0.3244, 0, 0.7733], ["O", "4i", 0.1667, 0, 0.6176], ["O", "4i", 0.4122, 0, 0.6382], ["O", "8j", 0.143, 0.2666, 0.0785]]}}, "notes_on_the_results": {"notes": ["Another structure of this formula, one built by analogy with a form of K₂CrO₄, in space group Pnma, lies 14 meV per atom above the crystal.", "The relaxed crystal is itself among the listed phases, one from the Materials Project, and the Materials Project or the COD lists a sample in its space group.", "No moments survive from a start with parallel spins.", "The band gap is indirect, from the zone-boundary point k = (1, 0, −0.5) to the zone-boundary point k = (0, 0, 0.5). The least direct gap lies at the zone-boundary point k = (0, 0, 0.5). Here k is in the reciprocal axes of the conventional cell."]}, "run_times": {"relaxation_and_ground_state": ["r²SCAN single point (14 atoms, 36 k-points, spin-polarised): 15 s on 4 vCPUs (AMD EPYC).", "r²SCAN single point (14 atoms, 180 k-points): 7 s on 16 vCPUs (AMD EPYC).", "r²SCAN relaxation (14 atoms, 36 k-points, 4 steps): 15 s on 4 vCPUs (AMD EPYC).", "r²SCAN single point with band energies (14 atoms, 36 k-points, bands at 90 k-points): 9 s on 16 vCPUs (AMD EPYC).", "r²SCAN single point with band energies, 2 runs (14 atoms, 36 k-points): 10 s (bands at 11 k-points) and 12 s (bands at 22 k-points) on 4 vCPUs (AMD EPYC).", "Together these used 7.7 vCPU-minutes."]}}